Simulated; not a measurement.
{"material": "amorphous MgAl₂O₄", "defect": "Ge in place of Al", "method": "These results are calculated by density functional theory, in the hybrid HSE06 unless a key names another functional. The film is modelled by 6 periodic cells, with no surface, which were chosen from 8 for a low energy and a wide gap. First the learned potential PET-MAD-S 1.6 quenched them from the melt at about 60 K/ps, with springs to keep hot anions from pairing. r²SCAN then aged each by keeping whichever of over 100 local disturbances lowered it, and r²SCAN+rVV10 relaxed it to zero stress. Plain r²SCAN then relaxed its atoms once more. Each site is a random Al atom of a cell. The film only relaxes about the defect, and isn't melted or annealed with it, so an impurity that was there during growth may be bonded otherwise. Our plane-wave PAW DFT code relaxed each charge at fixed volume and spin, first in r²SCAN (500 eV) from distorted starts and from the neighbouring charges' structures, and then in HSE06 (450 eV) from the best of those, at the k-point (¼, ¼, ¼), with Γ too for the band edges. Spin–orbit coupling and zero-point motion are left out. Charged cells have Kumagai and Oba's correction, and vertical levels that of Gake et al., both in our own code, with the film's dielectric constants from perturbation theory in r²SCAN, at Γ in one to three of its cells.", "known_error": "In our tests, mostly on vacancies, H and main-group guests in oxides and nitrides, a site's thermodynamic level in HSE06 moved by 0.05 eV in VASP at the same structures (root mean square), by 0.2 in a cell four times as large, and by 0.2 with 60% more starts, which moved a mean of six sites by 0.1. Most hardly moved, and a few by 1 eV or more. Those starts moved HSE06's vertical levels by 0.4 eV, and formation energies in both HSE06 and r²SCAN by 0.2, apart from two sites in Si₃N₄. Where we compared them, HSE06's gaps of such cells lay from about 1.5 eV under measured ones (SiO₂ and AlN) to about 1 over (Nb₂O₅), so whether a level near an edge is in a real film's gap isn't settled.", "check_against_measurements": "In HSE06, eleven vertical levels in amorphous oxides were 0.9 eV from measured absorption, photoemission and detrapping energies (root mean square), which misses our bar of 0.6, though an absorption also has the attraction that these leave out. The error in a change was 1.2 eV, against 2.1 for predicting none. HSE06's thermodynamic levels in two silicate glasses failed against redox potentials in melts: under 80% of pairs were in order, and changes were worse than predicting none. A melt compensates each charge and these cells don't, and the errors follow the defect's charge, by about 1 eV for each unit.", "definitions": "A level is the Fermi level at which two relaxed charges are equal in energy, whatever barrier lies between them. A vertical level keeps the atoms of its first charge, and has no attraction between electron and hole. Each method's edges are its own highest filled and lowest empty levels of the same cell with nothing added. They can be tail states, and they and the film's own traps can lie on the miscoordinated atoms that a fast quench leaves. U is the level at which a charge gains an electron less that at which it loses one. It is given only at sites where every carrier is on or beside the defect, and the spin on the Ge changes in both steps with no bond between anions made or broken, so its mean needn't be the difference of the mean levels. A carrier counts as spread if under about half of it lies in a sphere of 15 atoms' volume. So small a cell can't hold a shallow, hydrogen-like state. A state with no unpaired electron is spin-restricted. Each method has its own state of each charge, which is the lowest that it found, except that one with a spread carrier has to be 0.7 eV lower to count, and one with a carrier trapped elsewhere 0.5 eV. Charges that weren't tried can be lower, as the film itself can trap further carriers. A bond is any contact within 0.45 Å of the covalent radii's sum that no third atom bridges at over 80°. Formation energies have the Fermi level at the method's own valence edge, and exchange atoms with Ge and fcc Al. They leave out what the glass itself gained, where undoing the defect shows a gain. If the Ge held all the change, its formal valence would be the charge plus 3. An atom's spin or share is that in its Voronoi cell.", "charges_tried": ["+1", "0", "−1"], "site": "6 of 6", "place_angstrom": [5.14, 2.85, 4.36], "bonds_of_the_Al_that_was_there_in_r2scan": "O at 1.74, O at 1.76, O at 1.76, O at 1.77 Å", "the_host_cells_atoms_by_number_of_bonds_in_r2scan": {"Al": {"4": 23, "5": 6, "6": 1}, "Mg": {"4": 3, "5": 10, "6": 2}, "O": {"2": 1, "3": 36, "4": 23}}, "structure_before_relaxing_made_from_the_r2scan_host": {"lattice_angstrom": [[10.777, 0.455, 0.009], [0.46, 10.719, 0.26], [0.009, 0.255, 10.437]], "positions_angstrom": {"Al1": [5.58, 5.84, 9.17], "Al2": [3.42, 5.68, 2.55], "Al3": [3.19, 7.6, 10.4], "Al4": [10.91, 7.43, 4.45], "Al5": [8.45, 6.9, 9.33], "Al6": [9.54, 1.16, 0.2], "Al7": [2.92, 4.73, 9.94], "Al8": [7.82, 10.44, 2.09], "Al9": [3.44, 0.63, 5.79], "Al10": [1.06, 5.34, 6.93], "Al11": [5.1, 0.59, 8.4], "Al12": [5.46, 10.96, 3.28], "Al13": [1.21, 2.28, 7.05], "Al14": [6.69, 5.85, 2.71], "Al15": [1.05, 9.65, 5.52], "Al16": [4.01, 3.77, 7.15], "Al17": [10.53, 1.83, 4.26], "Al18": [8.96, 7.82, 1.98], "Al19": [1.14, 8.8, 1.33], "Al20": [8.56, 9.92, 9.48], "Al21": [2.88, 5.2, 4.97], "Al22": [10.39, 8.37, 7.39], "Al23": [2.62, 1.91, 9.52], "Al24": [9.21, 4.4, 7.42], "Al25": [1.63, 0.43, 1.91], "Al26": [6.62, 8.29, 3.85], "Al27": [11.25, 3.87, 10.9], "Al28": [7.09, 1.99, 6.51], "Al29": [5.28, 3.91, 1.31], "Mg30": [6.42, 8.4, 0.44], "Mg31": [6.76, 9.64, 7.0], "Mg32": [8.61, 10.13, 4.85], "Mg33": [3.24, 8.6, 4.04], "Mg34": [9.54, 4.7, 3.35], "Mg35": [6.44, 4.97, 5.8], "Mg36": [7.59, 2.41, 3.0], "Mg37": [1.14, 10.15, 9.04], "Mg38": [9.51, 1.0, 7.07], "Mg39": [8.37, 6.99, 5.31], "Mg40": [8.75, 4.52, 0.59], "Mg41": [4.3, 10.02, 1.06], "Mg42": [0.45, 5.89, 0.9], "Mg43": [6.89, 3.56, 8.7], "Mg44": [2.75, 2.63, 2.42], "O45": [10.46, 10.87, 4.7], "O46": [2.54, 9.39, 2.22], "O47": [1.3, 1.29, 8.51], "O48": [1.77, 8.66, 10.11], "O49": [1.33, 8.23, 4.53], "O50": [3.48, 6.61, 4.06], "O51": [3.31, 3.4, 8.81], "O52": [2.79, 4.26, 3.44], "O53": [5.02, 10.57, 7.17], "O54": [6.17, 4.46, 10.26], "O55": [7.74, 4.51, 2.29], "O56": [11.22, 9.96, 7.28], "O57": [10.61, 4.61, 1.73], "O58": [6.79, 0.56, 3.42], "O59": [9.0, 8.45, 8.53], "O60": [0.23, 3.79, 7.29], "O61": [2.77, 5.04, 6.8], "O62": [7.05, 7.43, 2.1], "O63": [9.5, 6.68, 3.57], "O64": [8.37, 9.09, 3.19], "O65": [1.2, 4.74, 10.0], "O66": [4.53, 8.32, 0.25], "O67": [2.71, 10.2, 5.5], "O68": [9.26, 2.89, 3.88], "O69": [8.2, 11.1, 6.63], "O70": [6.72, 2.97, 5.14], "O71": [2.91, 2.23, 6.52], "O72": [7.25, 8.64, 5.49], "O73": [3.59, 3.76, 0.94], "O74": [3.87, 0.73, 9.61], "O75": [3.85, 6.18, 9.47], "O76": [6.9, 10.19, 9.01], "O77": [8.41, 9.19, 0.7], "O78": [9.37, 0.44, 9.09], "O79": [1.0, 5.57, 5.15], "O80": [8.39, 5.31, 6.21], "O81": [0.62, 10.52, 1.11], "O82": [8.37, 2.8, 7.48], "O83": [9.88, 8.12, 5.76], "O84": [5.13, 9.24, 3.8], "O85": [0.14, 1.45, 6.0], "O86": [4.4, 1.28, 4.47], "O87": [6.14, 10.24, 1.61], "O88": [1.12, 1.51, 3.17], "O89": [9.79, 3.11, 10.33], "O90": [4.51, 4.16, 5.38], "O91": [5.55, 2.85, 2.65], "O92": [8.17, 1.18, 1.26], "O93": [6.62, 6.41, 4.37], "O94": [2.45, 6.37, 1.26], "O95": [9.14, 6.56, 0.51], "O96": [6.7, 7.16, 9.39], "O97": [1.72, 1.91, 0.62], "O98": [0.48, 6.57, 7.94], "O99": [3.46, 0.77, 2.1], "O100": [5.12, 5.5, 2.06], "O101": [5.79, 2.13, 7.78], "O102": [8.58, 5.16, 8.91], "O103": [5.59, 4.83, 7.69], "O104": [10.78, 8.09, 1.86], "Ge105": [5.14, 2.85, 4.36]}}, "gap_in_hse06_ev": 5.0, "gap_in_r2scan_ev": 3.91, "levels": [{"charges": "+1/0", "above_valence_edge_in_hse06_ev": 3.98, "below_conduction_edge_in_hse06_ev": 1.03, "above_valence_edge_in_r2scan_ev": 3.0}, {"charges": "0/−1", "above_valence_edge_in_hse06_ev": 3.4, "below_conduction_edge_in_hse06_ev": 1.6, "above_valence_edge_in_r2scan_ev": 2.54}, {"charges": "+1/−1", "above_valence_edge_in_hse06_ev": 3.69, "below_conduction_edge_in_hse06_ev": 1.32, "above_valence_edge_in_r2scan_ev": 2.77}], "vertical_levels": [{"from_charge": "0", "to_charge": "+1", "above_valence_edge_in_hse06_ev": 1.75, "below_conduction_edge_in_hse06_ev": 3.25}, {"from_charge": "0", "to_charge": "−1", "above_valence_edge_in_hse06_ev": 5.22, "below_conduction_edge_in_hse06_ev": -0.22, "notes_on_hse06": ["Here it lies within the conduction band."]}, {"from_charge": "−1", "to_charge": "0", "above_valence_edge_in_hse06_ev": 1.24, "below_conduction_edge_in_hse06_ev": 3.77}], "u_by_charge_in_hse06_ev": {"0": -0.58}, "states_in_hse06": [{"charge": "+1", "unpaired_electrons": 0, "lowest_of_the_charges_tried_at_fermi_levels": "below 3.69 eV", "formation_energy_in_r2scan_ev": 2.47, "correction_included_in_hse06_ev": 0.28, "bonds_of_the_added_Ge": "O at 1.73, O at 1.74, O at 1.75, O at 1.76 Å", "unpaired_electrons_tried_in_either_method": [0], "starts": {"HSE06": 1, "r²SCAN": 7}, "largest_force_ev_per_angstrom": 0.006, "relaxed_positions_of_atoms_that_moved_over_0.15_angstrom": {"Al2": [3.4, 5.58, 2.42], "Al4": [10.84, 7.59, 4.21], "Al10": [0.92, 5.32, 6.75], "Al21": [2.69, 5.23, 4.79], "Al29": [5.46, 4.03, 1.32], "Mg34": [10.13, 4.79, 3.63], "Mg36": [7.74, 2.4, 2.92], "Mg44": [2.94, 2.63, 2.32], "O50": [3.39, 6.57, 3.92], "O54": [6.03, 4.49, 10.12], "O55": [7.36, 4.32, 2.03], "O61": [2.64, 5.03, 6.58], "O68": [9.35, 3.02, 3.86], "O73": [3.67, 3.92, 0.97], "O79": [0.77, 5.52, 4.92], "O83": [9.83, 8.23, 5.63], "O91": [5.3, 2.83, 2.67], "O98": [0.36, 6.53, 7.77], "O104": [10.81, 8.09, 2.16]}}, {"charge": "0", "unpaired_electrons": 1, "carriers": "on or beside the defect", "formation_energy_in_r2scan_ev": 5.46, "bonds_of_the_added_Ge": "O at 1.83, O at 1.84, O at 1.89, O at 1.93, Mg at 2.89 Å", "atoms_with_most_spin": [{"atom": "Ge105", "spin": 0.4}, {"atom": "O91", "spin": 0.17, "from_the_added_atom_angstrom": 1.9, "bonds": "Al at 1.74, Ge at 1.93, Mg at 2.02 Å"}, {"atom": "O90", "spin": 0.14, "from_the_added_atom_angstrom": 1.9, "bonds": "Al at 1.87, Ge at 1.89, Al at 1.99, Mg at 2.11 Å"}], "other_minima": [{"uncorrected_energy_over_this_in_hse06_ev": 0.14, "unpaired_electrons": 1}], "unpaired_electrons_tried_in_either_method": [1], "starts": {"HSE06": 2, "r²SCAN": 13}, "largest_force_ev_per_angstrom": 0.023, "relaxed_positions_of_atoms_that_moved_over_0.15_angstrom": {"O52": [2.61, 4.34, 3.46], "O86": [4.57, 1.17, 4.57], "O91": [5.72, 2.61, 2.44], "O100": [5.12, 5.37, 2.17], "Ge105": [4.98, 2.91, 4.19]}}, {"charge": "−1", "unpaired_electrons": 0, "carriers": "on or beside the defect", "lowest_of_the_charges_tried_at_fermi_levels": "above 3.69 eV", "formation_energy_in_r2scan_ev": 8.01, "correction_included_in_hse06_ev": 0.07, "bonds_of_the_added_Ge": "O at 1.87, O at 1.88, O at 1.98, Mg at 2.76 Å", "other_minima": [{"uncorrected_energy_over_this_in_hse06_ev": 0.06, "unpaired_electrons": 0}], "unpaired_electrons_tried_in_either_method": [0, 2], "starts": {"HSE06": 2, "r²SCAN": 19}, "largest_force_ev_per_angstrom": 0.025, "relaxed_positions_of_atoms_that_moved_over_0.15_angstrom": {"Al1": [5.7, 5.82, 9.26], "Al2": [3.35, 5.63, 2.37], "Al4": [11.0, 7.4, 4.66], "Al5": [8.63, 6.87, 9.2], "Al7": [2.91, 4.77, 9.74], "Al10": [0.97, 5.32, 7.35], "Al16": [3.9, 3.95, 7.33], "Al18": [8.96, 7.85, 1.82], "Al21": [2.82, 5.44, 4.82], "Al28": [6.91, 2.02, 6.43], "Mg35": [6.23, 5.1, 5.83], "Mg44": [2.55, 2.79, 2.52], "O50": [3.49, 6.71, 3.83], "O51": [3.57, 3.23, 9.03], "O52": [2.32, 4.54, 3.37], "O59": [8.91, 8.58, 8.49], "O61": [2.58, 5.06, 7.86], "O63": [9.74, 6.55, 3.74], "O70": [6.34, 3.13, 5.18], "O73": [3.46, 3.99, 1.03], "O74": [3.8, 0.6, 9.69], "O75": [4.02, 6.21, 9.63], "O79": [1.24, 5.78, 5.63], "O80": [8.23, 5.37, 6.25], "O81": [0.7, 10.49, 0.97], "O82": [8.27, 2.82, 7.36], "O86": [4.64, 1.1, 4.61], "O90": [4.13, 4.74, 5.75], "O91": [5.69, 2.54, 2.4], "O94": [2.38, 6.56, 1.23], "O98": [-0.12, 6.42, 8.12], "O100": [5.13, 5.34, 2.17], "Ge105": [4.8, 2.91, 4.13]}}]}